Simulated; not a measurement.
{"formula": "MgS", "space_group": "Fm-3m", "property": "the electronic permittivity and Born charges in a chosen functional, on the same structure", "method": {"name": "the electrons' response, starting from the crystal as relaxed in r²SCAN", "program": "our DFT code", "settings": {"functional": "r2scan"}, "run_in": "r²SCAN", "as_run": ["Our DFT code calculated the response to a field by perturbation theory in r²SCAN, on the structure from r²SCAN."], "by_quantity": ["birefringence: r²SCAN, on the structure from r²SCAN, of the electrons alone, at long wavelengths; in size", "electronic permittivity: r²SCAN, on the structure from r²SCAN", "refractive index: r²SCAN, on the structure from r²SCAN, of the electrons alone, at long wavelengths"], "in_general": "Perturbation theory in the chosen functional, with no U, gives the electrons' response to a uniform field, with local fields and exchange and correlation. The structure and magnetic order stay the ground state's, so a difference between functionals is the electrons' alone. Against about 20 crystals' measurements, the mean permittivity in PBEsol was typically 10% high, in r²SCAN 4% high and in HSE06 2% off, more at narrow gaps. Our DFT code, or in a repeat VASP, gives the permittivity and the Born charges, and our own scripts impose the crystal's symmetry and the charges' sum rule, and take square roots for the indices."}, "notes": ["Our DFT code calculated the response to a field by perturbation theory in r²SCAN, on the structure from r²SCAN."], "structure": {"cell": {"a": 5.204}, "sites": [["Mg", "4a", 0, 0, 0], ["S", "4b", 0.5, 0.5, 0.5]], "relaxed_in": "r²SCAN", "starting_structure": "a measured one from the Crystallography Open Database"}, "values": {"electronic_permittivity_in_r²SCAN": 4.9, "refractive_index_in_r²SCAN": 2.213, "birefringence_in_r²SCAN": 0}, "notes_on_the_results": {"notes": ["Electronic permittivity ε∞, with the ions held: 4.90. Well below the gap and above the vibrations, the mean gives a refractive index of 2.213.", "Born charges in e, as means over directions: Mg +2.31, S −2.31."]}, "run_times": {"this_calculation": ["Our DFT code, r²SCAN single point (2 atoms, 6×6×6 k-mesh): 1 s on 4 vCPUs (Intel Xeon).", "Our DFT code, r²SCAN DFPT permittivity and Born charges with their ground state (2 atoms, 6×6×6 k-mesh, 6×6×6 k-mesh for the field's response in a reduced basis): 7 s on 4 vCPUs (AMD EPYC).", "Together these used 32 vCPU-seconds."]}}